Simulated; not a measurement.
{"formula": "La2Pd5Zn12", "space_group": "R-3m", "property": "plasma frequency and Fermi velocity", "method": {"name": "r²SCAN", "program": "The DFT code and BoltzTraP2 26.3.1", "known_error": "In our tests on 28 metals, its plasma frequencies missed the measured ones by 13% in the median and were mostly too high, most of all in the magnets Fe and FeSn, at 1.7 and 2.6 times the measured."}, "notes": ["BoltzTraP2 interpolated the bands from 3984 irreducible k-points. The sums over the Fermi surface are at 300 K, without spin–orbit coupling. The plasma frequency is Drude's, unscreened. All electrons are taken to have one mean free path λ, which isn't calculated. Correlations that make electrons heavier are left out."], "values": {"plasma_frequency_eV": 3.4, "rms_fermi_velocity_1e5_m_per_s": 3.86, "resistivity_times_mean_free_path_1e-16_ohm_m2": 18.0, "lowest_plasma_frequency_eV": 3.14, "highest_plasma_frequency_eV": 3.87, "resistivity_times_mean_free_path_along_best_axis_1e-16_ohm_m2": 14.4, "resistivity_times_mean_free_path_along_worst_axis_1e-16_ohm_m2": 20.6}, "structure": {"cell": {"a": 9.19, "c": 13.017}, "sites": [["La", "6c", 0, 0, 0.3342], ["Pd", "6c", 0, 0, 0.1057], ["Pd", "9d", 0.5, 0, 0.5], ["Zn", "18f", 0.2829, 0, 0], ["Zn", "18h", 0.1655, 0.8345, 0.1782]], "relaxed_in": "r²SCAN", "starting_structure": "a calculated one from the Alexandria database"}, "ground_state": {"method": "r²SCAN", "program": "dft", "energy_above_hull_meV_per_atom": 60, "magnetic_order": "none"}, "notes_on_the_results": {"notes": ["The plasma frequency is 3.14 eV in the ab plane and 3.87 along c, with a root mean square of 3.40. On their own k-mesh, these sums have 0.50 states per eV and atom at the Fermi level.", "The resistivity times λ is 20.6 × 10⁻¹⁶ Ω m² in the ab plane and 14.4 along c, with a harmonic mean of 18.0."]}, "run_times": {"this_property": ["r²SCAN single point with band energies, 15 runs (19 atoms, 175 k-points): from 20 s (bands at 35 k-points) to 3.5 min (bands at 996 k-points) on 16 vCPUs (Intel Xeon), summing to 25 min.", "BoltzTraP2, band interpolation and Boltzmann transport, 5 runs (19 atoms, 7 bands): from 2 s (35 irreducible k-points) to 17 s (1,353 irreducible k-points) on 4 vCPUs (AMD EPYC), summing to 31 s.", "BoltzTraP2, band interpolation and Boltzmann transport (19 atoms, 7 bands, 3,984 irreducible k-points): 56 s on 32 vCPUs (Intel Xeon).", "Together these used 7.1 vCPU-hours."]}}